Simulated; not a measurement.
{"formula": "Sr3Fe2WO9", "space_group": "C2/m", "property": "surface energy and band edges", "of": {"face": "(1 1 0)", "termination": "half a plane of Fe, with O (out of SrO3) at 0.56 Å, half a plane of Fe at 1.18 Å, SrO2 (out of SrO3) at 1.79 Å, half a plane of Fe at 2.35 Å and SrO at 2.88 Å beneath it as cut"}, "method": {"name": "r²SCAN+U (U = 2.5 eV on Fe and 3 eV on W) on a slab, with HSE06 for the band edges that are marked so", "program": "dft", "known_error": "Magnets with a gap are untested, and on ten faces of other crystals ionisation energies were on average 0.8 eV too low in r²SCAN and 0.4 eV off in HSE06, and up to 1.7 and 1.1 too low. No slab in those tests had a U."}, "notes": ["The slab was started in the crystal's magnetic order, and no other was tried at the face.", "The band edges are the crystal's own, and leave out the face's states in the gap.", "The moments are sizes, for each element's outermost atoms, however deep those lie. Each is within a sphere whose radius is about 0.4 of its atom's shortest bond, so a change in that bond at the face changes the value by that alone.", "The cut isn't flat, but goes round some atoms.", "The cut breaks 27.2 Sr–O (2.55 to 3.06 Å) and 9.7 Fe–O (2.03 to 2.09 Å) bonds per nm², for the two new faces together.", "With a U, the d or f electrons at a face may have several states, and no other was sought.", "The slab is bare and stoichiometric. A learned potential (PET-OMat) chose its cut and starting positions, from which r²SCAN+U relaxed it, with its middle held. A reconstruction may have been missed.", "The values leave out spin–orbit coupling.", "The remaining notes are on the crystal's structure and ground state.", "In our tests on oxides, the gap in r²SCAN with a U missed measured ones by 0.5 eV on average, and was about as often too wide as too narrow.", "r²SCAN+U can choose the wrong magnetic order, or give one to a crystal that really has none."], "caution": "Some of these results are doubtful; see the notes after them.", "structure": {"cell": {"a": 17.591, "b": 7.945, "c": 5.555, "beta": 108.25}, "sites": [["Sr", "4g", 0, 0.233, 0], ["Sr", "8j", 0.159, 0.2408, 0.657], ["Fe", "2c", 0, 0, 0.5], ["Fe", "2d", 0, 0.5, 0.5], ["Fe", "4i", 0.1641, 0, 0.164], ["W", "4i", 0.3326, 0, 0.8348], ["O", "4h", 0, 0.2555, 0.5], ["O", "4i", 0.0778, 0, 0.3056], ["O", "4i", 0.0936, 0, 0.8237], ["O", "4i", 0.2419, 0, 0.5362], ["O", "4i", 0.2661, 0, 0.0486], ["O", "4i", 0.4014, 0, 0.6253], ["O", "4i", 0.4257, 0, 0.1282], ["O", "8j", 0.1694, 0.2585, 0.169]], "relaxed_in": "r²SCAN+U (U = 2.5 eV on Fe and 3 eV on W)", "starting_structure": "a guess, made by putting other elements into another crystal's structure, and relaxing or resizing it with learned potentials", "slab": {"atoms": 180, "thickness_A": 21.5, "surface_cell": {"a": 5.56, "b": 18.5, "gamma": 89.9}}}, "values": {"surface_energy_J_per_m2": 1.25, "ionisation_energy_eV": 4.36, "electron_affinity_eV": 2.39, "ionisation_energy_hse06_eV": 4.94, "electron_affinity_hse06_eV": 2.14, "gap_at_face_eV": 1.57, "empty_surface_states_below_conduction_bottom_eV": 0.4, "tensile_surface_stress_averaged_over_directions_N_per_m": -0.1, "outer_atoms_move_out_from_slab_middle_A": {"Fe": -0.33}, "moment_within_spheres_of_topmost_atoms_μB": {"Fe": 3.42}, "their_moment_within_spheres_in_the_crystal_μB": {"Fe": 3.87}}, "ground_state": {"method": "r²SCAN+U", "program": "dft", "energy_above_hull_meV_per_atom": 0, "magnetic_order": "antiferromagnetic"}, "notes_on_the_results": {"notes": ["The surface stress isn't converged with thickness: a thinner slab gives 0.7 N/m."]}, "run_times": {"this_property": ["The learned potential PET-OMat, first guess at the structure, which DFT may not use (60 atoms): 12 s on 4 vCPUs (AMD EPYC).", "The learned potential PET-OMat, screening and relaxations of candidate slabs, 7 runs: from 11 s (at most 96 atoms) to 25 min (at most 200 atoms, 11 faces) on 16 vCPUs, summing to 36 min.", "r²SCAN+U relaxation in a fixed cell, 6 runs (spin-polarised, cell with vacuum): from 2.3 min (60 atoms, 9 k-points, 7 steps) to 14 min (120 atoms, 3 k-points, 10 steps) on 16 vCPUs (Intel Xeon), summing to 49 min.", "r²SCAN+U single point, 14 runs (spin-polarised): from 13 s (60 atoms, 24 k-points) to 20 min (180 atoms, 6 k-points, cell with vacuum) on 16 vCPUs, summing to 76 min.", "r²SCAN+U single point (180 atoms, 28 k-points, spin-polarised, cell with vacuum): 27 min on 32 vCPUs (Intel Xeon).", "r²SCAN+U single point with band energies, 4 runs (spin-polarised): from 26 s (60 atoms, 12 k-points, bands at 1 k-point) to 38 min (180 atoms, 8 k-points, bands at 14 k-points, cell with vacuum) on 16 vCPUs, summing to 64 min.", "HSE06 single point with band energies (60 atoms, 8 k-points, bands at 3 k-points, spin-polarised): 1.7 min on 32 vCPUs (Intel Xeon).", "HSE06 single point, 3 runs (spin-polarised, cell with vacuum): from 6.4 min (60 atoms, 6 k-points) to 13 min (120 atoms, 2 k-points) on 16 vCPUs, summing to 29 min.", "Together these used 83 vCPU-hours.", "These runs were for 4 cuts of its faces together."]}}